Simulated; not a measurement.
{"formula": "MgB4", "space_group": "Pnma", "property": "self-trapping of a carrier as a small polaron", "of": {"carrier": "electron"}, "method": {"name": "r²SCAN supercell at one k-point, searched from several distortions in PBEsol, with the carrier's self-interaction avoided by taking its energy from an orbital of the distorted, neutral cell and its forces from a run with a twentieth of it", "program": "VASP 6.6.1, with our DFT code for the permittivities", "known_error": "In 34 cases in oxides and halides, of which only three were free holes, it agreed with measurement on whether a carrier traps itself."}, "notes": ["A starting distortion around a single atom was calculated for Mg, and for no other element."], "caution": "The crystal's structure or ground state is in some doubt; see the notes after the results.", "values": {"trapping_energy_eV": 0.0}, "structure": {"cell": {"a": 5.483, "b": 4.38, "c": 7.398}, "sites": [["Mg", "4c", 0.043, 0.25, 0.1386], ["B", "4c", 0.0521, 0.25, 0.6478], ["B", "4c", 0.2214, 0.25, 0.8477], ["B", "8d", 0.1328, 0.0581, 0.4372]], "relaxed_in": "r²SCAN", "starting_structure": "a measured one from the Crystallography Open Database"}, "ground_state": {"method": "r²SCAN", "program": "our DFT code", "energy_above_hull_meV_per_atom": 0, "magnetic_order": "none"}, "notes_on_the_results": {"notes": ["The supercell has 120 atoms, and its images lie 10.2 Å apart. In that cell, at one k-point, VASP relaxed three starting distortions with PBEsol, in which none bound the electron, and then the likeliest of them with r²SCAN. In r²SCAN, at that k-point, the undistorted cell's lowest empty orbital is 80% on B and 20% on Mg, counting only what lies within spheres about the atoms, which would miss much of it if it is s-like.", "No self-trapped electron was found. From the likeliest starting structure it spread through the cell in both functionals, even when the forces that it exerts on the atoms were artificially increased. So the trapping energy is given as 0. A large polaron, wider than the cell, isn't ruled out.", "The remaining notes are on the crystal's structure and ground state.", "In r²SCAN, a gap as narrow as this crystal's is often half the real one, or less."]}, "run_times": {"this_property": ["Our DFT code, r²SCAN single point (20 atoms, 48 k-points): 4 s on 4 vCPUs (AMD EPYC).", "Our DFT code, r²SCAN DFPT Γ-point phonons, permittivity and Born charges with their ground state (20 atoms, 120 k-points, 1,568-point k-mesh for the field's response in a reduced basis): 3.5 min on 16 vCPUs (AMD EPYC)."]}}